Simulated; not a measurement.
{"formula": "RbAmO2", "space_group": "R-3m", "property": "orbital make-up of the electronic states", "method": {"name": "r²SCAN, with Löwdin's projections of the states", "program": "our DFT code", "known_error": "In our tests on 61 crystals, our DFT code and VASP agreed within 0.05 eV on a centre and 1 point on a share nine times in ten, but another choice of orbitals often changes a share by 10 to 60% of itself, and typically moves a centre by 0.1 eV, or by 0.3 for an early metal's d and 0.7 for a metal's p."}, "notes": ["Our DFT code projects the states on free atoms' orbitals, made orthogonal by Löwdin's method, and our own script averages over energy, so counts and shares are approximate.", "A shell's centre is the mean energy of the middle 80% of its filled states, over all its element's atoms, and its marks are the means around their 10% and 90% points. Its count includes its share of the bonds, so a formally empty shell has one too.", "What a shell has below the lowest energy that is counted, as in the 2s bands of N, O and F, is left out, so its count can be short.", "Energies are from the valence-band top, and states are counted down to −12 eV, or −17 for Rb 4p. A shell may have gaps between its marks, so its centre is a mean and needn't be a level. Weight in a distant band can pull a mark far out, and the centre too.", "In reality the 5f states of Am are much changed by spin–orbit coupling and by correlation, which are left out, so their figures are only a rough guide.", "The shares of the highest filled and the lowest empty state are means over any states that are degenerate with them. Those within 0.3 eV can differ, since a flatter band nearby can outweigh that state.", "The rest of the states lies in shells that aren't named, such as most elements' outer s, or in no orbital, as between the atoms. Most metals' empty p shells aren't projected on, so their neighbours' counts and shares take in part of that weight.", "The d shell of Am is wide enough to take in part of the neighbours' states, so its weight in the filled states can be too high.", "These states are calculated without spin–orbit coupling, which would split Rb 4p.", "The remaining notes are on the crystal's structure and ground state.", "Nearly all the compounds of Am from which the hull is built are copies of like elements' compounds, so a missing competing phase is likelier than usual.", "A partly filled 5f shell has several states in r²SCAN, and a calculation can end in one that is up to 0.1 eV per atom above the lowest, with another gap and another ranking of the magnetic orders. In our tests against measurement, r²SCAN bound trivalent americium too weakly, by about 0.8 eV for each Am atom, and tetravalent by 0.4. So it can make americium divalent where it really isn't.", "The ground state's moments on americium are the spins alone, without the orbital moments that spin–orbit coupling brings. In trivalent americium, the usual kind, the orbital moment cancels the spin, so americium may really have no moment.", "r²SCAN puts the filled 5f levels of americium too high and the empty ones too low, so the real gap may be much wider than r²SCAN's, as it was by 1.5 to 2 eV in our tests of three dioxides.", "r²SCAN can choose the wrong magnetic order, or give one to a crystal that really has none."], "caution": "The crystal's structure or ground state is in some doubt; see the notes after the results.", "structure": {"cell": {"a": 3.631, "c": 19.381}, "sites": [["Rb", "3a", 0, 0, 0], ["Am", "3b", 0, 0, 0.5], ["O", "6c", 0, 0, 0.2258]], "relaxed_in": "r²SCAN", "starting_structure": "a guess, made by putting other elements into another crystal's structure, with its cell estimated from like compounds, by learned potentials and a fit to DFT's volumes"}, "values": {"filled_shells": {"Rb 4p": {"electrons_per_atom": 5.9, "centre_eV": -12.95, "lower_mark_eV": -13.5, "upper_mark_eV": -12.7}, "Am 6d": {"electrons_per_atom": 1.2, "centre_eV": -4.46, "lower_mark_eV": -5.2, "upper_mark_eV": -2.9}, "Am 5f": {"electrons_per_atom": 6.3, "centre_eV": -1.27, "lower_mark_eV": -3.1, "upper_mark_eV": -0.6}, "O 2p": {"electrons_per_atom": 4.9, "centre_eV": -4.08, "lower_mark_eV": -5.0, "upper_mark_eV": -3.2}}, "shares_within_0.3_eV_of_the_valence_band_top_percent": {"Am 5f": 71, "O 2p": 24, "Am 6d": 2, "the rest": 3}, "shares_within_0.3_eV_of_the_conduction_band_bottom_percent": {"Am 5f": 83, "O 2p": 12, "the rest": 4}, "shares_of_the_highest_filled_state_percent": {"Am 5f": 68, "O 2p": 30, "the rest": 2}, "shares_of_the_lowest_empty_state_percent": {"Am 5f": 88, "O 2p": 9, "the rest": 3}, "other_spins_edge_below_the_valence_band_top_eV": 3.18, "other_spins_edge_above_the_conduction_band_bottom_eV": 1.15, "top_and_bottom_have_opposite_spins": false}, "ground_state": {"method": "r²SCAN", "program": "our DFT code", "energy_above_hull_meV_per_atom": 0, "magnetic_order": "ferromagnetic", "kind_of_order_is_decided_in_this_method": false}, "notes_on_the_results": {"notes": ["The highest energy at which Rb 4p holds most of the states is −12.51 eV, and the next band begins 6.75 eV above that.", "The remaining notes are on the crystal's structure and ground state.", "The magnetic order is undecided, since the lowest states are too close to rank with confidence."]}, "run_times": {"this_property": ["Our DFT code, r²SCAN single point with density of states (4 atoms, 11×11×11 k-mesh, 18×18×18 k-mesh for the density of states, spin-polarised): 19 s on 16 vCPUs (AMD EPYC)."]}}